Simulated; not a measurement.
{"formula": "Sr3Te2S", "space_group": "I4/mmm", "property": "point defect", "of": {"defect": "interstitial H"}, "method": {"name": "HSE06 supercell at one k-point, with the atoms held where r²SCAN+rVV10 left them after a search in PBEsol, and corrected for its size", "program": "VASP 6.6.1, with our DFT code for the band gap and the permittivities, and pydefect 0.10.1 for the correction", "known_error": "Hydrogen's levels were 0.09 eV from measured ones on average in eight semiconductors."}, "notes": ["Charges from +1 to −1 were calculated, in a supercell of 54 atoms whose images lie 13.7 Å apart. There, at one mean-value k-point, away from Γ, VASP relaxed eleven defect structures with PBEsol, and then, with r²SCAN+rVV10, the best at each charge that the defect held. A relaxation stops, often at its first step in the second functional, once it is predicted to gain under 4 meV more in the first or 8 meV in the second, and that gain is counted. One that runs out of steps may have up to 50 meV left. The size correction (after Kumagai and Oba) uses a static permittivity of 10.3 to 15.3 by axis.", "Only its likeliest places were calculated, so a lower one may have been missed. Only the nearest neighbours are listed, so longer bonds may be left out.", "The remaining notes are on the crystal's structure and ground state.", "The gap in r²SCAN+rVV10 is typically 20 to 30% too narrow, by our tests.", "With spin–orbit coupling a gap in r²SCAN+rVV10 is usually too narrow, so it needn't be nearer the real one than the gap without."], "caution": "Some of these results are doubtful; see the notes after them.", "values": {"host_band_gap_eV": 2.5, "stable_charges": [1, -1], "transition_levels": [{"charges": "+1/-1", "above_valence_band_eV": 1.47, "below_conduction_band_eV": 1.03}]}, "structure": {"cell": {"a": 4.589, "c": 19.305}, "sites": [["Sr", "2a", 0, 0, 0], ["Sr", "4e", 0, 0, 0.3433], ["Te", "4e", 0, 0, 0.168], ["S", "2b", 0, 0, 0.5]], "relaxed_in": "r²SCAN+rVV10", "starting_structure": "a calculated one from the Alexandria database"}, "ground_state": {"method": "r²SCAN+rVV10", "program": "our DFT code", "energy_above_hull_meV_per_atom": 64, "magnetic_order": "none"}, "notes_on_the_results": {"notes": ["VASP then ran HSE06 on four of the defect's structures and on the perfect cell, with the atoms held. Those are the states that were stable in r²SCAN or might become so, and the hybrid hasn't tested any other charge. The valence-band top is the perfect cell's highest level, moved by r²SCAN's step from its k-point to the true top, and the gap of 2.5 eV is HSE06's by our DFT code. These values leave out spin–orbit coupling, which narrows the ground state's gap by 0.26 eV.", "As the Fermi level rises through the gap, the defect's charge goes from +1 to −1. (+1/−1) lies 1.47 eV above the valence-band top and 1.03 eV below the conduction-band bottom. It takes more than one electron at once (negative U), and there the charge 0 lies 0.82 eV higher.", "Counting from the valence-band top, the study from r²SCAN+rVV10's energies, in the same gap, has (+1/−1) at 1.36 eV.", "At a charge of +1, it has 1 S at 1.36 Å. At a charge of −1, it has 4 Sr at 2.44 to 2.52 Å and 2 S at 2.97 Å.", "HSE06 often makes so wide a gap too narrow, by a few tenths of an eV or, in the widest, by over 2 eV, so levels may lie further from one edge or both than is given, and one just inside the true gap may be missed."]}, "run_times": {"this_property": ["Our DFT code, r²SCAN single point, 2 runs (6 atoms): 5 s (75 k-points) and 7 s (243 k-points) on 4 vCPUs (AMD EPYC).", "Our DFT code, r²SCAN single point with band energies, 4 runs (6 atoms): from 5 s (75 k-points, bands at 6 k-points) to 10 s (75 k-points, bands at 50 k-points) on 4 vCPUs, summing to 30 s.", "Our DFT code, HSE06 single point with band energies (6 atoms, 75 k-points, bands at 3 k-points): 66 s on 16 vCPUs (Intel Xeon).", "Our DFT code, r²SCAN DFPT Γ-point phonons, permittivity and Born charges with their ground state (6 atoms, 72 k-points, further k-points of its own for the field's response): 26 s on 16 vCPUs (Intel Xeon).", "pydefect, finite-size charge corrections, 18 runs: 2 to 3 s each on 4 vCPUs (AMD EPYC), summing to 42 s.", "Its runs, timed or not, include those on the perfect crystal, and the semilocal search for the defect's structures."]}}